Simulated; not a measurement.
{"formula": "SrMnIrAs2", "space_group": "I-4m2", "property": "orbital make-up of the electronic states", "method": {"name": "r²SCAN, with Löwdin's projections of the states", "program": "our DFT code", "known_error": "In our tests on 61 crystals, our DFT code and VASP agreed within 0.05 eV on a centre and 1 point on a share nine times in ten, but another choice of orbitals often changes a share by 10 to 60% of itself, and typically moves a centre by 0.1 eV, or by 0.3 for an early metal's d and 0.7 for a metal's p."}, "notes": ["Our DFT code projects the states on free atoms' orbitals, made orthogonal by Löwdin's method, and our own script averages over energy, so counts and shares are approximate.", "A shell's centre is the mean energy of the middle 80% of its filled states, over all its element's atoms, and its marks are the means around their 10% and 90% points. Its count includes its share of the bonds, so a formally empty shell has one too.", "Energies are from the Fermi level, and states are counted down to −12 eV, or −17 for As 4s and As 4p. A shell may have gaps between its marks, so its centre is a mean and needn't be a level. Weight in a distant band can pull a mark far out, and the centre too.", "Densities of states are of both spins, and are converged to about 5%, except beside narrow peaks and in dips. Those at the Fermi level are averaged over about 0.1 eV, so beside a steep edge they take in its tail.", "The rest of the states lies in shells that aren't named, such as most elements' outer s, or in no orbital, as between the atoms. Most metals' empty p shells aren't projected on, so their neighbours' counts and shares take in part of that weight.", "The empty d shell of Sr is projected on for the shares, and not for the counts.", "The d shell of Sr is wide enough to take in part of the neighbours' states, so its weight at the Fermi level can be too high.", "These states are calculated without spin–orbit coupling, which would split Ir 5d.", "The remaining notes are on the crystal's structure and ground state.", "r²SCAN can give a metal moments that are too large, or that the real one lacks, and can choose the wrong order."], "caution": "The crystal's structure or ground state is in some doubt; see the notes after the results.", "values": {"filled_shells": {"Mn 3d": {"electrons_per_atom": 5.6, "centre_eV": -3.08, "lower_mark_eV": -5.0, "upper_mark_eV": -1.1}, "Ir 5d": {"electrons_per_atom": 8.1, "centre_eV": -3.22, "lower_mark_eV": -5.4, "upper_mark_eV": -0.9}, "As 4s": {"electrons_per_atom": 1.7, "centre_eV": -11.78, "lower_mark_eV": -12.6, "upper_mark_eV": -6.5}, "As 4p": {"electrons_per_atom": 4.0, "centre_eV": -3.99, "lower_mark_eV": -6.0, "upper_mark_eV": -1.0}}, "states_at_the_fermi_level_per_eV_per_atom": 0.44, "mean_states_per_eV_per_atom_in_ranges_from_the_fermi_level": {"−1.5 to 0 eV": 0.5, "−0.3 to 0 eV": 0.47, "0 to 0.3 eV": 0.5, "0 to 1.5 eV": 0.52}, "shares_at_the_fermi_level_percent": {"Ir 5d": 33, "As 4p": 31, "Mn 3d": 18, "Sr 4d": 9, "As 4s": 3, "the rest": 8}, "states_at_the_fermi_level_per_eV_per_atom_of_its_element": {"Sr 4d": 0.19, "Mn 3d": 0.39, "Ir 5d": 0.72, "As 4s": 0.029, "As 4p": 0.34}}, "structure": {"cell": {"a": 4.012, "c": 12.526}, "sites": [["Sr", "2a", 0, 0, 0], ["Mn", "2c", 0, 0.5, 0.25], ["Ir", "2d", 0, 0.5, 0.75], ["As", "4e", 0, 0, 0.368]], "relaxed_in": "r²SCAN", "starting_structure": "a calculated one from the Open Quantum Materials Database"}, "ground_state": {"method": "r²SCAN", "program": "our DFT code", "energy_above_hull_meV_per_atom": 98, "magnetic_order": "antiferromagnetic"}, "notes_on_the_results": {"notes": ["Within 1.5 eV of the Fermi level the density of states, per eV and atom and averaged over about 0.1 eV, is highest (0.63) at +0.75 eV. Within 1.5 eV of the Fermi level it is lowest (0.36) at +0.50 eV.", "The remaining notes are on the crystal's structure and ground state.", "In its magnetic order, a distortion shifts atoms by up to 0.02 Å, which is averaged out in the structure that is given."]}, "run_times": {"this_property": ["Our DFT code, r²SCAN single point with density of states, 2 runs (10 atoms, 405 k-points, 2,601-point k-mesh for the density of states, spin-polarised): 4.2 to 4.5 min each on 16 vCPUs (Intel Xeon).", "Of these, the runs added for the analysis of the shells (methods run: r²SCAN) used 68 vCPU-minutes.", "Of these, the runs added for the analysis of the Fermi level (methods run: r²SCAN) used 72 vCPU-minutes.", "A calculation may also rest on runs that weren't added for it."]}}